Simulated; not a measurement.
{"formula": "Ba5Bi3F", "space_group": "I4/mcm", "property": "large polarons", "method": {"name": "r²SCAN+rVV10, by Fröhlich's model and Feynman's solution of it, from the band masses, the Born charges and the vibrations at Γ, with the response to a field in r²SCAN", "program": "dft", "known_error": "In our tests on six simple semiconductors and halides, the electrons' coupling lay within 20% of the value that follows from measurements in five (listed by Devreese, arXiv:cond-mat/0004497) and was half of it in CuCl (whose measured phonon we took from memory), and holes, edges of d or f bands and compounds of Pb, Bi or Po weren't tested."}, "notes": ["Spin–orbit coupling is left out. Where an edge is made of the levels of Bi, other than s levels, it can change that carrier's mass severalfold, and the other values change with the mass.", "Masses are in electron masses, at the polar phonons' energy from each band edge, and α is the Fröhlich coupling. The model leaves out short-range forces, which can trap a carrier whatever its α.", "Here k is in the reciprocal vectors of the cell that is given.", "The remaining notes are on the crystal's structure and ground state.", "The ground state's two gaps alone don't show whether spin–orbit coupling has inverted the bands.", "Without spin–orbit coupling, the gap in r²SCAN+rVV10 of a compound of Pb, Bi or Po can be far wider than the real one, as it is in PbTe and Bi₂Te₃.", "With spin–orbit coupling a gap in r²SCAN+rVV10 is usually too narrow, unless the bands are inverted, so it needn't be nearer the real one than the gap without."], "caution": "Some of these results are doubtful; see the notes after them.", "structure": {"cell": {"a": 9.54, "c": 15.502}, "sites": [["Ba", "4c", 0, 0, 0], ["Ba", "16l", 0.152, 0.652, 0.1434], ["Bi", "4a", 0, 0, 0.25], ["Bi", "8h", 0.3482, 0.8482, 0], ["F", "4b", 0, 0.5, 0.25]], "relaxed_in": "r²SCAN+rVV10", "starting_structure": "a calculated one from the Alexandria database"}, "values": {"electron_frohlich_coupling": 1.1, "electron_polaron_binding_meV": 15, "electron_polaron_mass_m_e": 0.39, "hole_frohlich_coupling": 1.26, "hole_polaron_binding_meV": 17, "hole_polaron_mass_m_e": 0.59, "mean_longitudinal_polar_phonon_meV": 13}, "ground_state": {"method": "r²SCAN+rVV10", "program": "dft", "energy_above_hull_meV_per_atom": 0, "magnetic_order": "none"}, "notes_on_the_results": {"notes": ["ε∞ is 10.11 and ε₀ is 24.1, and 1/ε∞ − 1/ε₀, as a mean over directions, is 0.0575. The longitudinal polar modes that screen most lie between 8 and 27 meV. One mean stands for them only roughly.", "Electrons, at the zone-boundary point k = (0, 0, 1): the conductivity mass is 0.32, and α uses ⟨√m⟩² = 0.34. Summed over the polar modes, α is 1.10, and with a mean phonon of 13 meV the length √(ħ/2mω) is 28.6 Å. The polaron is bound by 15.1 meV, and its mass is 0.39. With the band's anisotropy, the coupling is taken to add to the polaron's mass as α = 1.22 would in a round band. By direction and band, the masses run from about 0.24 to 0.86 or more, so one mass stands for them only roughly. Another valley at a point near k = (0.4, 0.4, 0), 0.07 eV further from the gap, is left out.", "Holes, at Γ: the conductivity mass is 0.45, and α uses ⟨√m⟩² = 0.45, over 2 bands. Summed over the polar modes, α is 1.26, and with a mean phonon of 14 meV the length √(ħ/2mω) is 25.0 Å. The polaron is bound by 17.3 meV, and its mass is 0.59. With the band's anisotropy, the coupling is taken to add to the polaron's mass as α = 1.49 would in a round band. By direction and band, the masses run from about 0.12 to 1.7 or more, so one mass stands for them only roughly.", "With so narrow a calculated gap, ε∞ and a light band's mass can be far off, and the polarons' values with them.", "Spin–orbit coupling more than halves the gap in r²SCAN+rVV10, so these values, which leave it out, may be far off."]}, "run_times": {"this_property": ["r²SCAN+rVV10 finite-difference Γ-point phonons with their ground state (18 atoms, 32 k-points): 2.3 min on 16 vCPUs (Intel Xeon).", "r²SCAN DFPT permittivity and Born charges with their ground state (18 atoms, 32 k-points, 686-point k-mesh for the density and further k-points of its own for the field's response): 5.5 min on 16 vCPUs (AMD EPYC).", "r²SCAN+rVV10 single point with band energies, 4 runs (18 atoms, 32 k-points): from 15 s (bands at 26 k-points) to 34 s (bands at 49 k-points) on 16 vCPUs, summing to 88 s.", "r²SCAN+rVV10 single point with band energies, 3 runs (18 atoms, 32 k-points, bands at 5 k-points): 19 to 23 s each on 4 vCPUs (AMD EPYC), summing to 63 s.", "Together these used 2.5 vCPU-hours."]}}